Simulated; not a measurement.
{"formula": "Sr8In2Ga", "space_group": "C2/m", "property": "relaxed structure and formation energy", "method": {"name": "r²SCAN", "program": "dft", "known_error": "On alloys and other crystals with few anions or none in our tests, it missed measured formation enthalpies by 0.05 eV per atom and volumes by 1.5% on average. Its competing phases and elements may have used any of our builds. Put on one zero, their energies agreed within 0.13 meV per atom in nine of ten, but about one magnetic run in fifty ended in another state."}, "notes": ["A learned potential took the relaxation's first steps, and DFT finished it. No distortion of lower symmetry was looked for, except any that an order of spins or orbitals brings, so the crystal may be unstable against one.", "The hull is built from a list of measured and predicted phases of these elements, in the same method. Most of those were relaxed by a learned potential and then loosely by DFT, which in a few left the potential's cell as it was.", "The states at the Fermi level are averaged over about 0.1 eV.", "A label such as Sr1 counts that element's sites, in the structure's order.", "The formation energy is relative to fcc Sr (ferromagnetic in r²SCAN, unlike the real metal; the moments lower that metal by about 8 meV per Sr atom), tetragonal In and α-Ga.", "Our list of phases has no other structure of this formula, so none was compared."], "caution": "Some of these results are doubtful; see the notes after them.", "values": {"formation_energy_eV_per_atom": -0.34, "energy_above_hull_meV_per_atom": 4, "cohesive_energy_eV_per_atom": 2.34, "band_gap_eV": 0.0, "states_at_fermi_level_per_eV_per_atom": 0.28, "unenhanced_sommerfeld_coefficient_mJ_per_K2_per_mol_of_atoms": 0.67, "density_g_per_cm3": 3.75, "volume_Å3_per_atom": 40.29, "magnetic_order": "ferromagnetic", "kind_of_order_is_decided_in_this_method": false, "net_moment_μB_per_formula_unit": 0.99, "dimensions_of_bonding": 3, "is_polar": false, "nearest_neighbours_Å": {"Sr–Ga": 3.36, "Sr–In": 3.37}, "neighbours": {"Sr1": "1 Ga at 3.36 Å, 2 In at 3.66 Å and 8 Sr at 3.86 to 4.44 Å", "Sr2": "1 Ga at 3.42 Å, 3 In (1 at 3.46 and 2 at 3.64 Å) and 6 Sr (3 at 3.90, 2 at 3.91 and 1 at 3.93 Å)", "Sr3": "3 In (1 at 3.37 and 2 at 3.71 Å) and 10 Sr at 3.87 to 4.53 Å", "Sr4": "1 In at 3.45 Å, 2 Ga at 3.46 Å and 10 Sr (5 at 3.79 to 3.91 and 5 at 4.44 to 4.61 Å)", "In": "9 Sr at 3.37 to 3.71 Å", "Ga": "8 Sr (2 at 3.36, 2 at 3.42 and 4 at 3.46 Å) [cube]"}, "lowest_mixture_of_other_formulas": [{"formula": "Sr28In11", "space_group": "Imm2", "share_of_atoms": 0.645, "formation_energy_eV_per_atom": -0.388, "structure_is_from": "the Materials Project"}, {"formula": "Sr8Ga7", "space_group": "P2_13", "share_of_atoms": 0.195, "formation_energy_eV_per_atom": -0.481, "structure_is_from": "the Materials Project"}, {"formula": "Sr", "share_of_atoms": 0.161}], "energy_above_that_mixture_meV_per_atom": 4}, "structure": {"cell": {"a": 20.335, "b": 5.795, "c": 7.976, "beta": 109.42}, "sites": [["Sr", "4i", 0.096, 0, 0.4343], ["Sr", "4i", 0.1618, 0, 0.9564], ["Sr", "4i", 0.2938, 0, 0.6968], ["Sr", "4i", 0.4734, 0, 0.2065], ["In", "4i", 0.3198, 0, 0.3004], ["Ga", "2a", 0, 0, 0]], "relaxed_in": "r²SCAN", "before_relaxation": {"source": "a calculated one from the Alexandria database", "space_group": "C2/m", "cell": {"a": 20.217, "b": 5.84, "c": 8.039, "beta": 109.75}, "sites": [["Sr", "4i", 0.0959, 0, 0.4371], ["Sr", "4i", 0.1624, 0, 0.9563], ["Sr", "4i", 0.2965, 0, 0.6987], ["Sr", "4i", 0.4741, 0, 0.2085], ["In", "4i", 0.3202, 0, 0.3017], ["Ga", "2a", 0, 0, 0]]}}, "notes_on_the_results": {"notes": ["The relaxed crystal is itself among the listed phases, one from Alexandria.", "The magnetic order is undecided, since the lowest states are too close to rank with confidence. DFT often gives a metal weak moments that the real one lacks, so this one's may not be real."]}, "run_times": {"relaxation_and_ground_state": ["The learned potential PET-MAD, first guess at the structure, which DFT may not use (11 atoms): 15 s on 4 vCPUs (AMD EPYC).", "r²SCAN single point, 2 runs (11 atoms): 13 s (72 k-points, light settings) and 20 s (24 k-points, spin-polarised) on 4 vCPUs (AMD EPYC).", "r²SCAN single point, 9 runs (spin-polarised, light settings): from 8 s (11 atoms, 80 k-points) to 2.0 min (44 atoms, 36 k-points) on 16 vCPUs (AMD EPYC), summing to 4.9 min.", "r²SCAN relaxation, 3 runs (spin-polarised): from 37 s (11 atoms, 200 k-points, 2 steps) to 1.8 min (22 atoms, 100 k-points, 4 steps) on 16 vCPUs (AMD EPYC), summing to 3.2 min.", "r²SCAN single point with band energies, 2 runs (11 atoms, 200 k-points, spin-polarised): 32 s (bands at 37 k-points) and 46 s (bands at 180 k-points) on 16 vCPUs (AMD EPYC).", "Together these used 2.6 vCPU-hours."]}}